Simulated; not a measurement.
{"formula": "AuSbTe", "space_group": "P3m1", "property": "orbital make-up of the electronic states", "method": {"name": "r²SCAN+rVV10, with Löwdin's projections of the states", "program": "our DFT code", "known_error": "In our tests on 61 crystals, our DFT code and VASP agreed within 0.05 eV on a centre and 1 point on a share nine times in ten, but another choice of orbitals often changes a share by 10 to 60% of itself, and typically moves a centre by 0.1 eV, or by 0.3 for an early metal's d and 0.7 for a metal's p."}, "notes": ["Our DFT code projects the states on free atoms' orbitals, made orthogonal by Löwdin's method, and our own script averages over energy, so counts and shares are approximate.", "A shell's centre is the mean energy of the middle 80% of its filled states, over all its element's atoms, and its marks are the means around their 10% and 90% points. Its count includes its share of the bonds, so a formally empty shell has one too.", "Energies are from the Fermi level, and states are counted down to −12 eV, or −17 for Sb 5s, Sb 5p, Te 5s and Te 5p. A shell may have gaps between its marks, so its centre is a mean and needn't be a level. Weight in a distant band can pull a mark far out, and the centre too.", "Densities of states are of both spins, and are converged to about 5%, except beside narrow peaks and in dips. Those at the Fermi level are averaged over about 0.1 eV, so beside a steep edge they take in its tail.", "The rest of the states lies in shells that aren't named, such as most elements' outer s, or in no orbital, as between the atoms. Most metals' empty p shells aren't projected on, so their neighbours' counts and shares take in part of that weight.", "These states are calculated without spin–orbit coupling, which would split Au 5d, Sb 5p and Te 5p."], "structure": {"cell": {"a": 4.128, "c": 5.131}, "sites": [["Au", "1a", 0, 0, 0], ["Sb", "1b", "1/3", "2/3", 0.2816], ["Te", "1c", "2/3", "1/3", 0.6923]], "relaxed_in": "r²SCAN+rVV10", "starting_structure": "a calculated one from the Alexandria database"}, "values": {"filled_shells": {"Au 5d": {"electrons_per_atom": 9.5, "centre_eV": -5.18, "lower_mark_eV": -6.2, "upper_mark_eV": -3.7}, "Sb 5s": {"electrons_per_atom": 1.9, "centre_eV": -9.28, "lower_mark_eV": -11.5, "upper_mark_eV": -3.1}, "Sb 5p": {"electrons_per_atom": 3.1, "centre_eV": -3.63, "lower_mark_eV": -7.4, "upper_mark_eV": -0.8}, "Te 5s": {"electrons_per_atom": 1.9, "centre_eV": -11.74, "lower_mark_eV": -13.0, "upper_mark_eV": -6.1}, "Te 5p": {"electrons_per_atom": 4.3, "centre_eV": -3.48, "lower_mark_eV": -6.8, "upper_mark_eV": -1.0}}, "states_at_the_fermi_level_per_eV_per_atom": 0.37, "mean_states_per_eV_per_atom_in_ranges_from_the_fermi_level": {"−1.5 to 0 eV": 0.43, "−0.3 to 0 eV": 0.3, "0 to 0.3 eV": 0.49, "0 to 1.5 eV": 0.47}, "shares_at_the_fermi_level_percent": {"Sb 5p": 43, "Te 5p": 30, "Au 5d": 10, "Sb 5s": 4, "Te 5s": 2, "the rest": 10}, "states_at_the_fermi_level_per_eV_per_atom_of_its_element": {"Au 5d": 0.11, "Sb 5s": 0.048, "Sb 5p": 0.48, "Te 5s": 0.026, "Te 5p": 0.34}}, "ground_state": {"method": "r²SCAN+rVV10", "program": "our DFT code", "energy_above_hull_meV_per_atom": 35, "magnetic_order": "none"}, "notes_on_the_results": {"notes": ["Within 1.5 eV of the Fermi level the density of states, per eV and atom and averaged over about 0.1 eV, is highest (0.58) at +0.30 eV. Within 1.5 eV of the Fermi level it is lowest (0.28) at −0.20 eV.", "The remaining notes are on the crystal's structure and ground state.", "The crystal lies 35 meV per atom above another structure of this formula, one from OQMD in space group C2/c."]}, "run_times": {"this_property": ["Our DFT code, r²SCAN+rVV10 single point with density of states (3 atoms, 700 k-points, 4,212-point k-mesh for the density of states): 36 s on 4 vCPUs (Intel Xeon)."]}}